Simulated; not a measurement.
{"formula": "Ca3Ga2Ge4O14", "space_group": "C2", "property": "Bader charges", "method": {"name": "r²SCAN, with Bader's analysis of the density", "program": "our DFT code", "known_error": "In our tests on over 100 crystals, our DFT code's and VASP's mean charges of an element differed by 0.01 e in the median, and by about 0.3 e at most, in perchlorates, where our DFT code's match a calculation with all the electrons."}, "notes": ["Sites are numbered by element in the order of the structure's list, and are given only where an element's atoms differ by 0.05 e or more.", "A Bader charge is not an oxidation state: in a salt it's usually smaller, and in an alloy it also counts how the atoms share the space.", "Our own script averages the atoms' charges, and gives any maximum of the density on a bond between two like atoms of a non-metal or metalloid to those atoms.", "The remaining notes are on the crystal's structure and ground state.", "The gap in r²SCAN is typically 20 to 30% too narrow, by our tests."], "values": {"mean_charges_e": {"Ca": 1.66, "Ga": 1.97, "Ge": 2.46, "O": -1.34}, "charges_of_unlike_sites_e": {"Ge1": 2.53, "Ge2": 2.48, "Ge3": 2.41}, "mean_basin_volumes_Å3": {"Ca": 12.3, "Ga": 7.7, "Ge": 7.4, "O": 14.2}}, "structure": {"cell": {"a": 13.868, "b": 8.166, "c": 4.97, "beta": 91.39}, "sites": [["Ca", "2a", 0, 0, 0], ["Ca", "4c", 0.2137, 0.3821, 0.9998], ["Ga", "4c", 0.1141, 0.7143, 0.4829], ["Ge", "2a", 0, 0.5912, 0], ["Ge", "2b", 0, 0.345, 0.5], ["Ge", "4c", 0.1688, 0.0919, 0.4663], ["O", "4c", 0.0351, 0.7608, 0.7634], ["O", "4c", 0.0681, 0.4384, 0.7556], ["O", "4c", 0.0713, 0.2045, 0.3127], ["O", "4c", 0.1095, 0.5579, 0.2168], ["O", "4c", 0.1539, 0.9033, 0.2997], ["O", "4c", 0.1651, 0.089, 0.8101], ["O", "4c", 0.2308, 0.6812, 0.6817]], "relaxed_in": "r²SCAN", "starting_structure": "a calculated one from the Materials Project"}, "ground_state": {"method": "r²SCAN", "program": "our DFT code", "energy_above_hull_meV_per_atom": 31, "magnetic_order": "none"}, "run_times": {"this_property": ["Our DFT code, r²SCAN single point with Bader charges (23 atoms, 144 k-points): 24 s on 16 vCPUs (AMD EPYC)."]}}